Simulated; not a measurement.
{"formula": "HfZr2Ni", "space_group": "Cmcm", "property": "electric field gradients and quadrupole couplings", "method": {"name": "r²SCAN", "program": "our DFT code", "known_error": "In our tests on 74 crystals, 83 quadrupole couplings of various elements lay typically 10% from the measured ones, and within 25% four times in five, though small ones can be far off."}, "notes": ["The gradients are for atoms at rest. Vzz is the tensor's principal value of largest size. A coupling is the size of eQVzz/h, for the isotope's tabulated quadrupole moment Q (Stone, IAEA, INDC(NDS)-0833, 2021).", "Spin–orbit coupling is left out, which can move the gradients at and beside Hf. In our tests it moved some heavy elements' by next to nothing, and Bi's in Bi₂Se₃ by over half.", "The gradient at Ni is less sure than the known error says. In our repeats of gradients over 0.3 × 10²¹ V/m² that passed our other checks, our DFT code's and VASP's sizes differed by over a quarter at 17 of 48 sites of Ni and 12 of 44 of Ir, against 4% of all others."], "caution": "Some of these results are doubtful; see the notes after them.", "values": {"sites": {"Hf": {"Vzz_1e21_V_per_m2": 0.66, "asymmetry": 0.39, "Vzz_axis": "along b", "isotope": "177Hf", "quadrupole_coupling_size_MHz": 53.7, "highest_NQR_line_MHz": 11.3}, "Zr": {"Vzz_1e21_V_per_m2": -4.11, "asymmetry": 0.23, "isotope": "91Zr", "quadrupole_coupling_size_MHz": 17.5, "highest_NQR_line_MHz": 5.19}, "Ni": {"Vzz_1e21_V_per_m2": 6.2, "asymmetry": 0.0, "isotope": "61Ni", "quadrupole_coupling_size_MHz": 24.3, "highest_NQR_line_MHz": 12.1}}}, "structure": {"cell": {"a": 3.213, "b": 10.647, "c": 9.18}, "sites": [["Hf", "4c", 0, 0.0806, 0.25], ["Zr", "8f", 0, 0.3679, 0.0523], ["Ni", "4c", 0, 0.773, 0.25]], "relaxed_in": "r²SCAN", "starting_structure": "a calculated one from the Alexandria database"}, "ground_state": {"method": "r²SCAN", "program": "our DFT code", "energy_above_hull_meV_per_atom": 21, "magnetic_order": "none"}, "notes_on_the_results": {"notes": ["At Zr and Ni, a coarser mesh of k-points may change the gradient by up to a quarter, or by 0.04 × 10²¹ V/m² where it is small."]}, "run_times": {"this_property": ["Our DFT code, r²SCAN single point with electric field gradients, 2 runs (8 atoms): 20 s (1,176 k-points) and 29 s (2,520 k-points) on 16 vCPUs (AMD EPYC)."]}}